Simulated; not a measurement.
{"formula": "PrUO4", "space_group": "R-3m", "property": "band gap", "method": {"name": "HSE06, without phonons or spin–orbit coupling", "program": "our DFT code", "known_error": "We have no test on such magnets, and in our tests on four magnetic dioxides of actinides HSE06 missed the measured gap by 0.3 eV on average."}, "notes": ["Whether the gap is direct is judged in the zone of the magnetic cell, which is twice as large as the crystal's primitive cell and folds its bands.", "Real 4f levels can lie within the gap, and absorb light below it.", "Spin–orbit coupling, which is left out, splits a partly filled f shell, and may change this gap markedly.", "The remaining notes are on the crystal's structure and ground state.", "Pr is calculated as trivalent, with its 4f electrons held in the core, so their moment and levels are left out. Its PAW file is pslibrary's, regenerated with an added f projector that was set by agreement with VASP.", "Pr's filled 4f level can really lie above the anions' bands, and narrow the gap greatly. Pr₂O₃'s measured optical gap is 3.9 eV (quoted by Boust et al., arXiv:2110.00400), while in our test HSE06 gave 5.3 with Pr's 4f shell frozen.", "The ground state's moments on uranium are the spins alone, without the orbital moments that spin–orbit coupling brings. The real moments on uranium, and their order, may be quite different, or they may vanish.", "An order of f orbitals can distort a crystal far more here than it really does.", "The ground state's band edges weren't searched for again with spin–orbit coupling, so its gap with that may be too wide. VASP's runs for spin–orbit coupling didn't start from the ground state's filling of the orbitals, and with a U they may have ended in others.", "The ground state's values with spin–orbit coupling are our DFT code's without it, plus the changes that VASP finds in r²SCAN+U, since our DFT code can't add it with our PAW files that hold 4f electrons in the core.", "r²SCAN+U can choose the wrong magnetic order, or give one to a crystal that really has none."], "caution": "The crystal's structure or ground state is in some doubt; see the notes after the results.", "values": {"band_gap_eV": 2.79, "gap_type": "indirect", "least_direct_gap_eV": 2.93, "band_gap_with_spin_orbit_eV": null, "sizes_of_the_largest_moments_within_atomic_spheres_μB": {"U": 0.87}}, "structure": {"cell": {"a": 3.938, "c": 18.55}, "sites": [["Pr", "3a", 0, 0, 0], ["U", "3b", 0, 0, 0.5], ["O", "6c", 0, 0, 0.1348], ["O", "6c", 0, 0, 0.385]], "relaxed_in": "r²SCAN+U (U = 1 eV on uranium)", "starting_structure": "a calculated one from the Alexandria database"}, "ground_state": {"method": "r²SCAN+U", "program": "our DFT code", "energy_above_hull_meV_per_atom": 0, "band_gap_eV": 1.45, "band_gap_with_spin_orbit_eV": 1.17, "magnetic_order_without_4f_moments": "antiferromagnetic"}, "notes_on_the_results": {"notes": ["HSE06 with spin–orbit coupling isn't set up here for magnets. The change that the coupling makes in VASP's r²SCAN+U would leave a gap of 2.51 eV, but what it does to this partly filled shell there needn't hold in HSE06.", "The remaining notes are on the crystal's structure and ground state.", "Learned potentials relaxed some other structures of this formula and put them higher, and DFT didn't calculate them, so one may still be lower.", "An order of the f orbitals strains the crystal by up to 2.1% and shifts atoms by up to 0.03 Å, which is averaged out in the structure that is given."]}, "run_times": {"this_property": ["Our DFT code, HSE06 single point with band energies, 2 runs (12 atoms, 48 k-points, bands at 1 k-point, spin-polarised): 3.7 to 4.4 min each on 16 vCPUs (Intel Xeon).", "Our DFT code, PBEsol+U single point, 2 runs (12 atoms, 16 k-points, spin-polarised): 17 s to 1.9 min each on 4 vCPUs (Intel Xeon).", "Our DFT code, PBEsol+U search for the lowest filling of the orbitals (12 atoms, 16 k-points, spin-polarised, light settings): 43 s on 4 vCPUs (Intel Xeon).", "Together these used 2.4 vCPU-hours."]}}